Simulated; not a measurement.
{"formula": "AgGaGeS4", "space_group": "I-4", "property": "point defect", "of": {"defect": "Si on Ga's site"}, "method": {"name": "DD-RSH-CAM supercell at one k-point, with the atoms held where r²SCAN left them after a search in PBEsol, and corrected for its size", "program": "VASP 6.6.1, with our DFT code for the band gap and the permittivities, and pydefect 0.10.1 for the correction", "known_error": "Seventeen donors' levels were 0.19 eV from measured ones on average, but the six deeper than 0.1 eV were 0.4 off and the worst 1.7."}, "notes": ["Charges from +1 to −3 were calculated, in a supercell of 56 atoms whose images lie 11.5 Å apart. There, at one mean-value k-point, away from Γ, VASP relaxed 17 defect structures with PBEsol, and then, with r²SCAN, the best at each charge that the defect held. A relaxation stops, often at its first step in the second functional, once it is predicted to gain under 4 meV more in the first or 8 meV in the second, and that gain is counted. One that runs out of steps may have up to 50 meV left. The size correction (after Kumagai and Oba) uses a static permittivity of 8.4 to 8.8 by axis.", "Only the nearest neighbours are listed, so longer bonds may be left out.", "The remaining notes are on the crystal's structure and ground state.", "r²SCAN puts Cu's and Ag's filled d levels too high, so such a compound's gap is typically 0.6 to 1.1 eV too narrow, and can close."], "caution": "Some of these results are doubtful; see the notes after them.", "structure": {"cell": {"a": 5.737, "c": 9.675}, "sites": [["Ag", "2a", 0, 0, 0], ["Ga", "2b", 0, 0, 0.5], ["Ge", "2c", 0, 0.5, 0.25], ["S", "8g", 0.2187, 0.2435, 0.3646]], "relaxed_in": "r²SCAN", "starting_structure": "a calculated one from the Alexandria database"}, "values": {"host_band_gap_eV": 3.74, "stable_charges": null, "transition_levels": [{"charges": "+1/-1", "above_valence_band_eV": 2.85, "below_conduction_band_eV": 0.89}, {"charges": "-1/-3", "above_valence_band_eV": null, "below_conduction_band_eV": null}]}, "ground_state": {"method": "r²SCAN", "program": "our DFT code", "energy_above_hull_meV_per_atom": 0, "magnetic_order": "none"}, "notes_on_the_results": {"notes": ["VASP then ran DD-RSH-CAM on six of the defect's structures and on the perfect cell, with the atoms held. Those are the states that were stable in r²SCAN or might become so, and the hybrid hasn't tested any other charge. The valence-band top is the perfect cell's highest level, moved by r²SCAN's step from its k-point to the true top, and the gap of 3.7 eV is DD-RSH-CAM's by our DFT code. DD-RSH-CAM's share of exact exchange falls from 100% at short range to 17% at long range, which is the inverse of the crystal's electronic permittivity, and is half way between at 0.4 Å.", "The study in r²SCAN has these doubts. At a charge of 0 the electron is loosely trapped. In our tests such ones came out up to 1.1 eV deeper than in HSE06, so that charge's energy and levels aren't settled. At a charge of −3, but for the move of the conduction-band bottom to HSE06's, electrons are bound hardly more deeply than in the perfect crystal, if at all, and may lie on the host. So that charge isn't counted. That charge may be the lowest in mid-gap, so the energy there isn't settled. Whether a charge more negative than −1 is stable isn't known, since that turns on an energy that this method can't give. The hybrid ran only on its structures, so a level beside a charge of −3 isn't settled here either.", "As the Fermi level rises through the gap, the defect's charge seems to go from +1 to −1, then −3. (+1/−1) lies 2.85 eV above the valence-band top and 0.89 eV below the conduction-band bottom. It takes more than one electron at once (negative U), and there the charge 0 lies 0.15 eV higher. (−1/−3) isn't settled, and came out 3.57 eV above the valence-band top and 0.16 eV below the conduction-band bottom. It takes more than one electron at once, but there the charge −2 lies 0.09 eV higher, so near that a negative U isn't shown.", "Counting from the valence-band top, the study from r²SCAN's energies, in HSE06's gap of 3.1 eV, has (+1/0) at 2.12 eV; (0/−1) unsettled at 2.38 eV; (−1/−3) at 2.91 eV. That puts (+1/0) 0.95 eV and (−1/−3) 0.16 eV below HSE06's conduction-band bottom. That study's energy at a charge of 0 isn't plain r²SCAN's, whose self-interaction tends to spread a carrier. The trapped electron's energy is taken from its orbital, as calculated in the same structure without that carrier. Not all of that study's levels are settled.", "At a charge of +1, it has 4 S at 2.15 Å, where Ga had 4 S at 2.29 Å. At a charge of −1, it has 4 S at 2.04 to 2.21 Å, where Ga had 4 S at 2.29 Å, and lies 0.3 Å off the site, and one S atom has moved 0.8 Å off its site. At a charge of −3, it has 4 S at 2.06 to 2.24 Å, where Ga had 4 S at 2.29 Å, and lies 0.4 Å off the site, and 4 S atoms have moved 0.6 to 0.8 Å off their sites.", "With self-interaction taken out, the study in r²SCAN traps an electron 0.95 eV from the conduction-band bottom, at a charge of 0. Methods can differ by half an eV or more on such a carrier, even on one structure.", "At a charge of −3 at least one starting structure didn't settle, or rearranged the whole cell, and is left out. That near the conduction-band bottom, and at so high a charge, (−1/−3) may not lie in the gap at all, given the error of the correction for the cell's size.", "The remaining notes are on the crystal's structure and ground state.", "Learned potentials relaxed some other structures of this formula and put them higher, and DFT didn't calculate them, so one may still be lower."]}, "run_times": {"this_property": ["Our DFT code, r²SCAN DFPT permittivity and Born charges with their ground state (7 atoms, 5×5×5 k-mesh, further k-points of its own for the field's response): 9 s on 16 vCPUs (AMD EPYC).", "Our DFT code, RPA@r²SCAN dielectric matrix at one q-point with its ground state (7 atoms, 4 k-points, 664 empty bands, 150 eV screening cutoff): 6 s on 16 vCPUs (AMD EPYC).", "Our DFT code, DD-RSH-CAM single point (7 atoms, 4×4×4 k-mesh): 29 s on 16 vCPUs (Intel Xeon).", "Our DFT code, DD-RSH-CAM's screened stand-in single point with band energies (7 atoms, 4×4×4 k-mesh, bands at 3 k-points): 68 s on 16 vCPUs (Intel Xeon).", "Our DFT code, r²SCAN single point (7 atoms, 4×4×4 k-mesh): 5 s on 4 vCPUs (AMD EPYC).", "Our DFT code, HSE06 single point with band energies (7 atoms, 4×4×4 k-mesh, bands at 3 k-points): 47 s on 16 vCPUs (AMD EPYC).", "Our DFT code, r²SCAN single point with band energies (7 atoms, 5×5×5 k-mesh, bands at 4 k-points): 8 s on 4 vCPUs (AMD EPYC).", "Our DFT code, r²SCAN DFPT Γ-point phonons, permittivity and Born charges with their ground state (7 atoms, 5×5×5 k-mesh, further k-points of its own for the field's response): 24 s on 16 vCPUs (AMD EPYC).", "pydefect, finite-size charge corrections, 26 runs: 2 to 4 s each on 4 vCPUs, summing to 67 s.", "Its runs, timed or not, include those on the perfect crystal, and the semilocal search for the defect's structures."]}}